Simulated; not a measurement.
{"formula": "NiPt2Se6", "space_group": "C2/m", "property": "optical response and colour of a metal", "method": {"name": "r²SCAN+rVV10", "program": "dft", "known_error": "In our tests on 21 metals, its reflectance near 633 nm missed the measured one by 4 percentage points in the median, but by 19 to 28 in copper, TiN and AuAl₂, and in an earlier test by 38 in VN."}, "notes": ["The spectrum is that of independent particles, without local fields or spin–orbit coupling. The free electrons' damping isn't calculated, but taken as 0.1 eV. The transitions between bands are smeared by 0.1 eV, and their lifetimes, which would smooth peaks and dips, are left out.", "A reflectance is a flat surface's at normal incidence, and the colour is that of its mirror reflection in daylight. They and ε are means over polarisations. The film is free-standing and has that mean ε, and the sunlight is AM1.5G. The sphere is far smaller than the wavelength, and a value for a range is a mean over photon energy.", "Local fields would change ε most for light polarised perpendicular to its layers."], "caution": "The crystal's structure or ground state is in some doubt; see the notes after the results.", "structure": {"cell": {"a": 11.581, "b": 3.628, "c": 10.14, "beta": 113.79}, "sites": [["Ni", "2a", 0, 0, 0], ["Pt", "4i", 0.3363, 0, 0.6705], ["Se", "4i", 0.0031, 0, 0.237], ["Se", "4i", 0.3259, 0, 0.4181], ["Se", "4i", 0.3514, 0, 0.923]], "relaxed_in": "r²SCAN+rVV10", "starting_structure": "a calculated one from the Alexandria database"}, "values": {"unscreened_plasma_energy_of_free_electrons_eV": null, "polarisation_of_plasmon_and_onset": "none, as they are those of the mean ε", "lowest_plasmon_eV": null, "interband_onset_eV": null, "reflectance_percent": {"450 nm": 49, "550 nm": 45, "633 nm": 46, "650 nm": 46}, "permittivity_at_633_nm": {"ε1": 9.2, "ε2": 18}, "interband_ε2": {"0.5 eV": 4.5, "0.75 eV": 9.0, "1 eV": 12, "1.25 eV": 17, "1.5 eV": 18, "2 eV": 18, "3 eV": 14, "5 eV": 4.1}, "colour_CIELAB": {"L*": 73, "a*": 1, "b*": -3, "C*": 3}, "sunlight_absorbed_by_an_opaque_piece_percent": 54, "daylight_through_a_10_nm_film_percent": 25, "width_of_hyperbolic_range_eV": 0.0, "absorption_of_a_small_sphere_in_water_um2_per_um3": {"400 to 700 nm": 13, "700 to 1350 nm": 3.6}, "mean_interband_ε2_from_800_to_2500_nm": 12}, "ground_state": {"method": "r²SCAN+rVV10", "program": "dft", "energy_above_hull_meV_per_atom": 30, "magnetic_order": "none"}, "notes_on_the_results": {"notes": ["In this method it is a semimetal, whose few free carriers depend on how the Fermi level is smeared. Their plasma energy comes out about 0.7 eV (0.8 along a, 0.6 perpendicular to the ab plane and 0.6 along b), which is too rough to count as a value, and the plasmon gets none either.", "Up to 8 eV, the mean ε₂ of the transitions between bands has local peaks of 19 at 1.8 eV and 7.5 at 6.6 eV. It is already over 1 at 0.3 eV, the lowest energy that is looked at, so no onset is given.", "At 633 nm, by axis, ε is 6.6 + 9.7i at 12° from a, 10 + 24i at 36° from c and 11 + 21i along b. Depending on the polarisation, the reflectance runs from 35 to 52%, a contrast of 17 points.", "Between 0.5 and 5 eV, a small sphere of it in water absorbs with its most prominent peak at 4.60 eV, where its cross-section for each volume is 69 μm² per μm³ and ε is −1.8 + 4.2i for the polarisation that absorbs most. The sphere's plasmon needs ε₁ near −3.5 and a small ε₂.", "From 2.73 eV to 5.12 eV, ε₁ is negative for one polarisation and positive for another, and that is the widest of several such stretches. But to count as hyperbolic it has to be larger in size than ε₂ in both, and no such range is 0.05 eV wide. Within that stretch it comes nearest at 4.56 eV, where ε is −2.1 + 4.6i at 38° from c and 4.6 + 3.7i at 14° from a.", "The remaining notes are on the crystal's structure and ground state.", "The ground state's bands, in r²SCAN+rVV10, touch or overlap only slightly, and that functional can close a real gap.", "Spin–orbit coupling takes the ground state's density of states at the Fermi level from 0.11 to 0.14 per eV per atom."]}, "run_times": {"this_property": ["r²SCAN+rVV10 single point with independent-particle optics (9 atoms, 288 k-points, 71 empty bands): 16 min on 16 vCPUs (AMD EPYC)."]}}